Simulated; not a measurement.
{"formula": "LaMnInS3", "space_group": "P2_1/m", "property": "electric field gradients and quadrupole couplings", "method": {"name": "r²SCAN+rVV10", "program": "dft", "known_error": "In our tests on 74 crystals, none a known magnet or with a U, 83 quadrupole couplings lay typically 10% from the measured ones, but small ones can be far off, and in four salts with nearly degenerate d orbitals Fe's Mössbauer splittings were mostly 1.6 to 3 times too large."}, "notes": ["The gradients are for atoms at rest. Vzz is the tensor's principal value of largest size. A coupling is the size of eQVzz/h, for the isotope's tabulated quadrupole moment Q (Stone, IAEA, INDC(NDS)-0833, 2021). A site's number counts its element's sites in the structure's order.", "Spin–orbit coupling is left out, which can move the gradients at and beside In. In our tests it moved some heavy elements' by next to nothing, and Bi's in Bi₂Se₃ by over half.", "The gradients are those of the magnetic state, whose order, uneven filling of the orbitals or slight distortion can give a site a gradient or an asymmetry that the structure's symmetry forbids. Where it makes a site's atoms differ, the largest is given. An NQR line leaves out the hyperfine field of that order, which would split it.", "The remaining notes are on the crystal's structure and ground state.", "A non-collinear magnetic order, of which none was calculated, may be lower.", "Without a U, the gap in r²SCAN+rVV10 of a compound with moments on an open d shell can be several times too narrow.", "r²SCAN+rVV10 can choose the wrong magnetic order, or give one to a crystal that really has none."], "values": {"sites": {"La": {"Vzz_1e21_V_per_m2": -6.63, "asymmetry": 0.21, "isotope": "139La", "quadrupole_coupling_size_MHz": 33.0, "highest_NQR_line_MHz": 7.05}, "Mn": {"Vzz_1e21_V_per_m2": 4.31, "asymmetry": 0.77, "isotope": "55Mn", "quadrupole_coupling_size_MHz": 34.4, "highest_NQR_line_MHz": 9.45}, "In": {"Vzz_1e21_V_per_m2": -7.18, "asymmetry": 0.35, "Vzz_axis": "at 47° to its shortest bond (to S)", "isotope": "115In", "quadrupole_coupling_size_MHz": 134, "highest_NQR_line_MHz": 22.1}, "S1": {"Vzz_1e21_V_per_m2": 1.82, "asymmetry": 0.48, "isotope": "33S", "quadrupole_coupling_size_MHz": 3.05, "highest_NQR_line_MHz": 1.58}, "S2": {"Vzz_1e21_V_per_m2": -1.69, "asymmetry": 0.29, "isotope": "33S", "quadrupole_coupling_size_MHz": 2.84, "highest_NQR_line_MHz": 1.44}, "S3": {"Vzz_1e21_V_per_m2": -4.29, "asymmetry": 0.35, "isotope": "33S", "quadrupole_coupling_size_MHz": 7.2, "highest_NQR_line_MHz": 3.68}}}, "structure": {"cell": {"a": 7.469, "b": 4.126, "c": 9.74, "beta": 99.37}, "sites": [["La", "2e", 0.2326, 0.25, 0.4197], ["Mn", "2e", 0.983, 0.25, 0.8862], ["In", "2e", 0.5755, 0.25, 0.1546], ["S", "2e", 0.039, 0.25, 0.655], ["S", "2e", 0.1834, 0.25, 0.0997], ["S", "2e", 0.5202, 0.25, 0.6581]], "relaxed_in": "r²SCAN+rVV10", "starting_structure": "a calculated one from the Open Quantum Materials Database"}, "ground_state": {"method": "r²SCAN+rVV10", "program": "dft", "energy_above_hull_meV_per_atom": 66, "magnetic_order": "antiferromagnetic"}, "notes_on_the_results": {"notes": ["By Löwdin's projections, In's p orbital along the axis of Vzz holds 0.47 electrons, and the two across it 0.34 each on average. These counts move charge from anions to cations, so they compare only between sites with like neighbours, and to about 0.03 electron. In our tests an imbalance of under 0.2 electron followed the gradient poorly."]}, "run_times": {"this_property": ["r²SCAN+rVV10 single point with electric field gradients (12 atoms, 120 k-points, spin-polarised): 38 s on 16 vCPUs (AMD EPYC).", "r²SCAN+rVV10 single point (12 atoms, 120 k-points, spin-polarised): 43 s on 16 vCPUs (AMD EPYC).", "Together these used 22 vCPU-minutes."]}}